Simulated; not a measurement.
{"formula": "Sc5Bi2", "space_group": "Cmcm", "property": "magnetic ground state among collinear orders", "method": {"name": "r²SCAN", "program": "dft", "known_error": "On metals with no moment on V to Ni or in an f shell in our tests, it told rightly whether a magnet has a net moment or is an antiferromagnet in 4 of 7, gave moments to 7 of 18 that have no magnetic order, and made weak magnets' moments several times too large. Its competing phases and elements may have used any of our builds. Put on one zero, their energies agreed within 0.13 meV per atom in nine of ten, but about one magnetic run in fifty ended in another state."}, "notes": ["The moments are spins alone, and a site's is that within a sphere whose radius is about 0.4 of its atom's shortest bond.", "A label such as Sc1 counts that element's sites, in the structure's order.", "The values with spin–orbit coupling rest on a further run, with no atom moved and the spins started along c. All the others leave it out.", "The polarisation is averaged over about 0.1 eV."], "caution": "Some of these results are doubtful; see the notes after them.", "values": {"magnetic_order": "ferrimagnetic", "kind_of_order_is_decided_in_this_method": false, "net_moment_μB_per_formula_unit": 0.68, "magnetisation_T": 0.046, "site_moments_μB": {"Sc1": 0.21, "Sc2": -0.35, "Sc3": 0.32, "Sc4": 0.15, "Sc5": 0.09}, "spin_polarisation_at_fermi_level_percent": 13, "with_spin_orbit": {"sizes_of_spin_moments_μB": {"Sc": {"from": 0.09, "to": 0.35}}, "net_spin_moment_μB_per_formula_unit": 0.65}, "without_it_on_the_same_k_points": {"sizes_of_spin_moments_μB": {"Sc": {"from": 0.08, "to": 0.35}}, "net_spin_moment_μB_per_formula_unit": 0.64}, "list_of_orders": [{"order": "the ground state's order (spins opposed in none of the Sc1–Sc3 pairs at 3.05 Å, none of the Sc2–Sc2 pairs at 3.05 Å, none of the Sc1–Sc1 pairs at 4.32 Å and all of the Sc2–Sc3 pairs at 8.01 Å)", "energy_meV_per_magnetic_atom": -1.3}, {"order": "parallel spins", "energy_meV_per_magnetic_atom": 0}, {"order": "spins opposed in half of the Sc2–Sc2 pairs at 3.05 Å and half of the Sc1–Sc1 pairs at 4.32 Å (0.3 μB on only 2/3 of the Sc)", "energy_meV_per_magnetic_atom": 4.0}]}, "structure": {"cell": {"a": 4.32, "b": 37.02, "c": 4.313}, "sites": [["Sc", "4c", 0, 0.033, 0.25], ["Sc", "4c", 0, 0.25, 0.25], ["Sc", "4c", 0, 0.4664, 0.25], ["Sc", "4c", 0, 0.6081, 0.25], ["Sc", "4c", 0, 0.8229, 0.25], ["Bi", "4c", 0, 0.6889, 0.25], ["Bi", "4c", 0, 0.9045, 0.25]], "relaxed_in": "r²SCAN", "starting_structure": "a calculated one from the Alexandria database"}, "ground_state": {"method": "r²SCAN", "program": "dft", "energy_above_hull_meV_per_atom": 16}, "notes_on_the_results": {"notes": ["By their coarse meshes of k-points, the list's energies can be several meV off.", "The magnetic order is undecided, since the lowest states are too close to rank with confidence. One of them has a net moment of 1.5 μB per formula unit, and the values are for another. Spins are parallel out to 6.93 Å, and opposed in all of the Sc2–Sc3 pairs at 8.01 Å and in all of the Sc1–Sc2 pairs at 8.03 Å. DFT often gives a metal weak moments that the real one lacks, so this one's may not be real.", "This is the lowest state found from 42 collinear starts. The list's distances and energies, per magnetic atom, are from rougher runs with fewer k-points, on the structure relaxed from parallel spins. With the full k-points, and relaxed only where that promised a gain, this state lies 1.3 meV per magnetic atom below parallel spins. Relaxing this order promised next to no gain, so its structure is the one to which the parallel start relaxed. The list leaves out further states, from +5.3 up. The atoms that count as magnetic here are 3/5 of the Sc."]}}